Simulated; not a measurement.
{"formula": "In4GaS6", "space_group": "Cc", "property": "relaxed structure and formation energy", "method": {"name": "r²SCAN+rVV10", "program": "dft"}, "notes": ["The hull is built from a list of measured and predicted phases of these elements, in the same method. Most of those were relaxed by a learned potential and then loosely by DFT, which in a few left the potential's cell as it was.", "The states at the Fermi level are averaged over about 0.1 eV.", "A label such as In1 counts that element's sites, in the structure's order.", "The formation energy is relative to fcc In, α-Ga and orthorhombic S₈.", "Our list of phases has no other structure of this formula, so none was compared."], "structure": {"cell": {"a": 12.628, "b": 7.362, "c": 12.495, "beta": 106.43}, "sites": [["In", "4a", 0, 0.0175, 0], ["In", "4a", 0.0157, 0.3882, 0.7347], ["In", "4a", 0.1642, 0.3273, 0.3596], ["In", "4a", 0.3182, 0.4277, 0.6923], ["Ga", "4a", 0.2657, 0.2025, 0.9521], ["S", "4a", 0.1864, 0.4251, 0.0302], ["S", "4a", 0.192, 0.0579, 0.5002], ["S", "4a", 0.2119, 0.1959, 0.7627], ["S", "4a", 0.375, 0.3174, 0.333], ["S", "4a", 0.4517, 0.1898, 0.0125], ["S", "4a", 0.4849, 0.3045, 0.6591]], "relaxed_in": "r²SCAN+rVV10", "before_relaxation": {"source": "a calculated one from the Alexandria database", "space_group": "Cc", "cell": {"a": 12.795, "b": 7.593, "c": 12.68, "beta": 106.02}, "sites": [["In", "4a", 0, 0.0218, 0], ["In", "4a", 0.0169, 0.3965, 0.7323], ["In", "4a", 0.1673, 0.3146, 0.3624], ["In", "4a", 0.3228, 0.4337, 0.6936], ["Ga", "4a", 0.2658, 0.2146, 0.9509], ["S", "4a", 0.1893, 0.4365, 0.0289], ["S", "4a", 0.1924, 0.0415, 0.4997], ["S", "4a", 0.2135, 0.2105, 0.7626], ["S", "4a", 0.3782, 0.3169, 0.3323], ["S", "4a", 0.4511, 0.2018, 0.0117], ["S", "4a", 0.4862, 0.3026, 0.6589]]}}, "values": {"formation_energy_eV_per_atom": -0.642, "energy_above_hull_meV_per_atom": 108, "cohesive_energy_eV_per_atom": 3.56, "band_gap_eV": 0.0, "states_at_fermi_level_per_eV_per_atom": 0.14, "unenhanced_sommerfeld_coefficient_mJ_per_K2_per_mol_of_atoms": 0.33, "density_g_per_cm3": 4.3, "volume_Å3_per_atom": 25.32, "magnetic_order": "none", "dimensions_of_bonding": 3, "is_polar": true, "nearest_neighbours_Å": {"Ga–S": 2.26, "In–S": 2.43}, "neighbours": {"In1 and In4": "4 S at 2.43 to 2.54 Å [InS₄ tetrahedron, angles 92 to 119°]", "In2": "4 S at 2.72 to 3.20 Å and 1 In at 2.95 Å [InS₄, with angles of 86 to 127°; 1 more S at 3.72 Å]", "In3": "4 S at 2.61 to 3.02 Å and 1 In at 2.95 Å [InS₄, with angles of 91 to 138°]", "Ga": "4 S (1 at 2.26, 1 at 2.27 and 2 at 2.28 Å) [GaS₄ tetrahedron, angles 103 to 115°]", "S1, S2 and S5": "1 Ga at 2.26 to 2.28 Å and 2 In at 2.48 to 2.76 Å", "S3": "1 Ga at 2.27 Å and 2 In at 2.48 and 2.79 Å", "S4": "4 In at 2.53 to 2.86 Å", "S6": "4 In (2 at 2.43, 1 at 3.02 and 1 at 3.20 Å, the nearest two 102° apart)"}, "shortest_distances_of_other_pairs_Å": {"In–Ga": 3.67}, "lowest_mixture_of_other_formulas": [{"formula": "InS", "space_group": "Pnnm", "share_of_atoms": 0.545, "formation_energy_eV_per_atom": -0.706, "structure_is_from": "the Materials Project"}, {"formula": "InGaS3", "space_group": "Cmc2_1", "share_of_atoms": 0.455, "formation_energy_eV_per_atom": -0.803, "structure_is_from": "the Materials Project"}], "energy_above_that_mixture_meV_per_atom": 108}, "notes_on_the_results": {"notes": ["DFT reaches this structure both by itself and after a learned potential has taken the relaxation's first steps. No distortion of lower symmetry was looked for, except any that an order of spins or orbitals brings, so the crystal may be unstable against one.", "Through its 4 S, each In shares corners with 8 In (In–S–In 56 to 143°) and 2 Ga. Through its 4 S, Ga shares corners with 8 In.", "No moments survive from a start with parallel spins.", "Its Fermi level lies about 0.7 eV above a gap of about 0.5 eV, with 2 electrons between them for every 22 atoms, and about 0.6 eV below a gap of about 0.6 eV, with 2 holes between them for every 22 atoms."], "on_the_method": {"known_error": "On compounds with a large volume per atom in our tests, it missed measured formation enthalpies by 0.06 eV per atom and volumes by 1.7% on average. Its competing phases and elements may have used any of our builds. Put on one zero, their energies agreed within 0.13 meV per atom in nine of ten, but about one magnetic run in fifty ended in another state."}}, "run_times": {"relaxation_and_ground_state": ["The learned potential PET-MAD, first guess at the structure, which DFT may not use (22 atoms): 18 s on 4 vCPUs (AMD EPYC).", "r²SCAN+rVV10 single point, 5 runs (22 atoms): from 12 s (64 k-points, light settings) to 31 s (192 k-points) on 16 vCPUs (AMD EPYC), summing to 99 s.", "r²SCAN+rVV10 relaxation, 3 runs (22 atoms): from 39 s to 44 s (both of those: 30 k-points, spin-polarised, 7 steps) on 16 vCPUs (AMD EPYC), summing to 2.0 min.", "r²SCAN+rVV10 single point with band energies (22 atoms, 96 k-points, bands at 149 k-points): 71 s on 16 vCPUs (AMD EPYC).", "Together these used 79 vCPU-minutes."]}}